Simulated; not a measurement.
{"material": "rutile TiO₂ with 1 Hf for Ti in 8 formula units, as a (110) film at −2% biaxial strain", "wanted": "its permittivity, soft modes and gap, as a capacitor's dielectric", "series": ["rutile TiO₂ with 1 M for Ti in 8 formula units, as a (110) film at −2% biaxial strain: M changes", "rutile TiO₂ with 1 Hf for Ti in 8 formula units, as a (hkl) film at −2% biaxial strain: the film's plane changes", "rutile TiO₂ with 1 Hf for Ti in 8 formula units, as a (110) film under biaxial strain: the strain changes"], "method": "Plane-wave PAW DFT in VASP 6.6.1 (a patched build, r10), at 0 K and without spin, in a neutral periodic cell, Ti₇HfO₁₆. It has a cutoff of 600 eV, mostly the GW potentials, a correction for Pulay stress, and 16 k-points, moved a quarter of a step off Γ. The learned potential PET-MAD searched for distortions from 33 shaken starts, and PBEsol relaxed its lowest minimum. Each functional relaxed the atoms and the lattice itself, and went on downhill wherever a vibration at Γ was unstable, alone or with a strain, whose stiffness was taken from the learned potential. So only distortions with this cell's period were tried. The film is a bulk cell with no surfaces, which can stretch and shear out of its plane. Its strain is counted from the stress-free cell's lattice in the same functional, with the shear that its dopants' order gives it, and is positive in tension. Force constants are by central differences: along all 69 directions in PBEsol, and along the soft and polar ones (11 in r²SCAN+rVV10 and 15 in the LDA) in the others, with PBEsol's between the rest. Optical permittivities and Born charges are by perturbation theory, which VASP doesn't have for meta-GGAs. So each permittivity that is labelled r²SCAN+rVV10 has that functional's structure and forces, but PBEsol's optical part and Born charges on that structure. For fields of 1 MV/cm, the atoms are relaxed at fixed strain under the field's forces on their zero-field Born charges, with the symmetry that the field leaves. Gaps are on a finer mesh through Γ. A hybrid's is for the r²SCAN+rVV10 structure, as PBEsol's gap there plus the hybrid's change from it on a coarse mesh. The dielectric-dependent hybrid is PBE0 with its share of exact exchange set to 1 over PBEsol's mean optical permittivity there.", "definitions": "Permittivities are relative and at fixed strain, for one domain with classical ions at 0 K, and have no part from moving walls, hopping defects or carriers. a, b and c are the conventional axes of the ideal rutile structure, as this cell deforms them. Where it shears them, values along a, b and c are along the three perpendicular directions that lie nearest to them. A mean is a third of the trace. A numerical range is for every force constant being 0.1 eV/Å² stiffer or softer, and a permittivity is given as over a value where a direction that carries a dipole is too flat to resolve. The permittivity between two fields is the change in electric displacement over the change in field, each applied to the relaxed cell. An axis's soft mode is the lowest transverse vibration that gives at least a tenth of the ions' permittivity along it, or else the one that gives most. Where several give about a tenth, a slight change in the forces can change which that is. Even with no strain, a film's plane can split equal vibrations, and so their share. A negative frequency is an imaginary one. A polar distortion is one that allows a polarisation which the ions on their ideal sites wouldn't, and may be only a dopant's off-centring. Shifts are from the nearest ideal sites, less the anions' mean shift. Their polarisation has no part from the electrons, and includes that of the atoms that move around a dopant or vacancy, which isn't ferroelectricity. Space groups hold within 0.012 Å, and coordinations are Hoppe's effective ones. A cell's framework is the bonds of the cations on Ti's sites, up to 1.3 times each one's mean length. The cell counts as its phase while it keeps most of the ideal framework's bonds, gains few others, and keeps roughly its shape, so it may be tilted, distorted, or rebuilt around a dopant.", "known_errors": ["Against measurements, where the first method is judged by marks that were set beforehand. In these checks alone, a cell with any polar distortion counts as having a 1/ε of 0, since none of the measured crystals is ferroelectric.", "1/ε of rutile, anatase, SnO₂ and GeO₂ at room temperature, in r²SCAN+rVV10, PBEsol and the LDA: 7 values are off by a mean 27%, 31% and 21%, or with signs −23%, −31% and −19% (mark 20%). That misses.", "1/ε of rutile, titanates and BaZrO₃ under 50 K, in r²SCAN+rVV10, PBEsol and the LDA: 6 values are off by a mean 32%, 49% and 31%, or with signs −27%, −49% and −2.7% (mark 20%). That misses.", "1/ε between undoped oxides or their axes, in r²SCAN+rVV10, PBEsol and the LDA: 20 changes are off by 23%, 24% and 26% of their mean size (mark 50%); the sign is right in 20, 20 and 20 of 20 (mark 80%). That passes. Scored again afterwards, with each polar cell's own permittivity: 20 changes are off by 24%, 26% and 26% of their mean size; the sign is right in 20, 19 and 20 of 20.", "1/ε with doping or alloying, in rutile, perovskites and MgO, where Al in rutile has only a sign, in r²SCAN+rVV10, PBEsol and the LDA: 7 changes are off by 132%, 122% and 136% of their mean size (mark 50%); the sign is right in 8, 5 and 7 of 10 (mark 80%). That misses. Scored again afterwards, with each polar cell's own permittivity: 7 changes are off by 62%, 72% and 63% of their mean size; the sign is right in 8, 6 and 7 of 10.", "Anatase's soft mode under strain, with no measurement on strained rutile, in r²SCAN+rVV10, PBEsol and the LDA: 3 changes are off by 113%, 121% and 62% of their mean size (mark 50%); the sign is right in 3, 3 and 3 of 3 (mark 100%). That misses.", "SrTiO₃'s permittivity between ±1 MV/cm at room temperature, from a fit that is probably extrapolated, and which of two directions in rutile a field lowers more, in r²SCAN+rVV10, PBEsol and the LDA: 1 value is off by 39%, 54% and 17%, or with signs 39%, 54% and 17% (mark 30%); the sign is right in 1, 1 and 1 of 1 (mark 100%). That misses.", "Undoped oxides' soft modes at room temperature, in r²SCAN+rVV10, PBEsol and the LDA: 11 values are off by a mean 17%, 27% and 15%, or with signs −14%, −27% and −9% (mark 15%). That misses.", "Lattice constants from rutile to RuO₂, IrO₂ and SnO₂, in r²SCAN+rVV10, PBEsol and the LDA: 6 changes are off by 10%, 17% and 16% of their mean size (mark 20%); the sign is right in 6, 6 and 6 of 6 (mark 100%). That passes.", "Undoped oxides' lattice constants at room temperature, in r²SCAN+rVV10, PBEsol and the LDA: 12 values are off by a mean 0.2%, 0.3% and 1.2%, or with signs −0.2%, −0.3% and −1.2% (mark 0.5%). That passes.", "Undoped oxides' optical permittivity, which for the first method is PBEsol's on its structure, in r²SCAN+rVV10, PBEsol and the LDA: 7 values are off by a mean 15%, 16% and 15%, or with signs 15%, 16% and 15% (mark 10%). That misses.", "Undoped oxides' gaps, mostly optical ones, in HSE06, the dielectric-dependent hybrid, r²SCAN+rVV10, PBEsol and the LDA: 18 values are off by a mean 8%, 6%, 29%, 42% and 40%, or with signs −2.6%, 3.0%, −29%, −42% and −40% (mark 10%); 11 changes are off by 38%, 20%, 38%, 48% and 43% of their mean size (mark 50%); the sign is right in 10, 11, 10, 9 and 10 of 11 (mark 80%). That passes.", "Undoped rutile TiO₂ is much too soft here. Its permittivity in r²SCAN+rVV10 is about 270 along a and 440 along c, against a measured 90 and 167 at room temperature, and 115 and 251 at 4 K (Samara and Peercy). So it probably turns polar too readily with strain or dopants. In PBEsol even the stress-free crystal distorts, by its vibration at (½, ½, ¼), which the real one doesn't.", "A ferroelectric cell's permittivity is that of one frozen domain. So a dopant or strain that makes it more polar can lower it here, and yet raise it at room temperature, by bringing the Curie point nearer. No such permittivity has a check against measurements.", "A finer k-mesh moved a soft mode's force constant by up to 0.1 eV/Å² in rutile, anatase and SrTiO₃, which is about 3% of a permittivity of 100, and 30% of one of 1,000. Equivalent axes can differ by as much. Four cases were repeated whole on finer meshes, which moved their gaps by under 1%.", "In the first 63 repeats in Quantum ESPRESSO, with other potentials, PBEsol's 1/ε differed by a median 3%. Soft crystals differed more: KTaO₃'s permittivity was about 330 here and 2,500 there, and BaO's 109 and 75.", "A doped cell is one arrangement, and not an average over them. So the arrangement, and the cell's shape, can decide the sign of a change, and of a trend with the share.", "The learned potential slightly favours polar forms. Of the first 135 cells that were searched again from another seed, two ended lower, by 1 and 4 meV per formula unit. "], "doubts": ["Some of these results are doubtful; see the notes after them."], "static_permittivity_normal_to_the_film": {"r²SCAN+rVV10": 164, "PBEsol": 126, "LDA": 327}, "static_permittivity_along_a_b_c": {"r²SCAN+rVV10": [120, 120, 98.4], "PBEsol": [111, 111, 117], "LDA": [198, 198, 97.5]}, "mean_static_permittivity": {"r²SCAN+rVV10": 113, "PBEsol": 113, "LDA": 164}, "principal_static_permittivities": {"r²SCAN+rVV10": [76.4, 94.8, 168], "PBEsol": [96.4, 102, 141], "LDA": [68.4, 95.3, 329]}, "optical_permittivity_along_a_b_c": {"PBEsol on the r²SCAN+rVV10 structure": [6.81, 6.81, 8.04], "PBEsol": [6.72, 6.72, 8.0], "LDA": [6.94, 6.94, 8.12]}, "normal to the film": {"static_permittivity's_numerical_range": {"r²SCAN+rVV10": [150, 187], "PBEsol": [118, 136], "LDA": [245, "no upper bound"]}, "permittivity_between_fields_of_±1_MV_per_cm": {"r²SCAN+rVV10": 244, "PBEsol": 278, "LDA": 218}, "polarisation_gained_in_each_field_uC_per_cm2": {"r²SCAN+rVV10": [21.49, 21.49], "PBEsol": [24.54, 24.54], "LDA": [19.17, 19.17]}, "energy_stored_in_each_field_J_per_cm3": {"r²SCAN+rVV10": [8.19, 8.19], "PBEsol": [9.86, 9.86], "LDA": [6.4, 6.4]}}, "soft_mode_along_a_b_c_per_cm": {"r²SCAN+rVV10": [38, 38, 206], "PBEsol": [69, 69, 189], "LDA": [20, 20, 210]}, "its_share_of_the_ions'_permittivity": {"r²SCAN+rVV10": [0.14, 0.14, 0.58], "PBEsol": [0.11, 0.11, 0.69], "LDA": [0.33, 0.33, 0.23]}, "the_cell's_lowest_and_highest_optical_vibration_per_cm": {"PBEsol": [42, 851]}, "gap_eV": {"r²SCAN+rVV10": 2.34, "PBEsol": 1.99, "LDA": 1.93, "HSE06": 3.55, "dielectric-dependent hybrid": 3.24}, "dielectric-dependent_hybrid's_share_of_exact_exchange": 0.138, "space_group": {"r²SCAN+rVV10": "C2/m", "PBEsol": "C2/m", "LDA": "C2/m"}, "a_b_c_A": {"r²SCAN+rVV10": [4.601, 4.601, 2.927], "PBEsol": [4.617, 4.617, 2.917], "LDA": [4.564, 4.564, 2.896]}, "angles_deg": {"r²SCAN+rVV10": [90.0, 90.0, 88.7], "PBEsol": [90.0, 90.0, 88.7], "LDA": [90.0, 90.0, 88.7]}, "volume_per_formula_unit_A3": {"r²SCAN+rVV10": 30.98, "PBEsol": 31.08, "LDA": 30.15}, "mean_polar_shift_of_Ti_along_a_b_c_A": {"r²SCAN+rVV10": [0.0, 0.0, 0.0], "PBEsol": [0.0, 0.0, 0.0], "LDA": [0.0, 0.0, 0.0]}, "as_a_film": {"normal_along_a_b_c": [0.71, 0.71, 0.0], "mean_stress_in_the_plane_GPa": {"r²SCAN+rVV10": -11.7, "PBEsol": -10.3, "LDA": -12.8}, "energy_over_the_stress-free_cell_meV_per_formula_unit": {"r²SCAN+rVV10": 42.3, "PBEsol": 37.3, "LDA": 45.3}}, "what_explains_them_in_r²SCAN+rVV10": {"by_element": {"Ti": {"mean_bond_A": 1.937, "shortest_bond_A": 1.876, "coordination": 5.9, "largest_shift_A": 0.11, "mean_PBEsol_born_charge_along_a_b_c_e": [6.06, 6.06, 7.38]}, "Hf": {"mean_bond_A": 2.037, "shortest_bond_A": 2.01, "coordination": 6.0, "largest_shift_A": 0.0, "mean_PBEsol_born_charge_along_a_b_c_e": [5.92, 5.92, 6.98]}, "O": {"largest_shift_A": 0.11, "mean_PBEsol_born_charge_along_a_b_c_e": [-3.02, -3.02, -3.66]}}, "framework's_bonds": {"ideal": 48, "lost": 0, "new": 0}, "valence_edge": {"over_the_mean_potential_at_the_oxygen_cores_eV": 122.72, "elements'_shares": {"O": 0.97}}, "conduction_edge": {"over_the_mean_potential_at_the_oxygen_cores_eV": 125.06, "elements'_shares": {"Ti": 0.91, "O": 0.07}}}, "changes": {"from": "rutile TiO₂ with 1 Hf for Ti in 8 formula units, as a (110) film at 0% biaxial strain", "1000 over the static permittivity normal to the film": {"r²SCAN+rVV10": 0.6, "PBEsol": 3.9, "LDA": -4.1, "methods_agree_on_the_sign": "no"}, "1000 over the mean static permittivity": {"r²SCAN+rVV10": 3.9, "PBEsol": 4.7, "LDA": 0.7, "methods_agree_on_the_sign": "yes"}, "the permittivity between fields of ±1 MV/cm normal to the film": {"r²SCAN+rVV10": 104.0, "PBEsol": 123.0, "LDA": 94.0, "methods_agree_on_the_sign": "yes"}, "the gap, in eV": {"r²SCAN+rVV10": 0.0, "PBEsol": 0.0, "LDA": -0.01, "HSE06": 0.01, "dielectric-dependent hybrid": 0.01, "methods_agree_on_the_sign": "too close to tell"}}, "r²SCAN+rVV10_structure": {"cell_A": [[4.653, 4.653, 0.002], [4.549, -4.549, 0.0], [-4.601, -0.052, -5.855]], "fractional_positions": {"Ti": "0.3940 0.8794 0.7588; 0.8560 0.3706 0.7412; 0.2388 0.2515 0.5030; 0.6250 0.1250 0.2500; 0.0112 0.9985 0.9970; 0.7608 0.7509 0.5019; 0.4892 0.4991 0.9981", "Hf": "0.1250 0.6250 0.2500", "O": "0.3739 0.1774 0.7481; 0.3739 0.5706 0.7481; 0.0574 0.7587 0.5173; 0.4613 0.7580 0.5161; 0.1250 0.3126 0.2500; 0.1250 0.9374 0.2500; 0.1926 0.4913 0.9827; 0.8761 0.0726 0.7519; 0.8761 0.6794 0.7519; 0.5503 0.2475 0.4951; 0.9433 0.2487 0.4973; 0.6250 0.4300 0.2500; 0.3067 0.0013 0.0027; 0.6997 0.0025 0.0049; 0.6250 0.8200 0.2500; 0.7887 0.4920 0.9839"}}, "notes_on_the_results": {"doubts": ["In the LDA a vibration that carries a dipole is so soft that the static permittivity normal to the film is uncertain by more than 20%.", "The dopants have one of several orientations to the film, the same at every strain. In the stress-free cell, PBEsol's permittivity is 243 normal to this plane, and 169 to 243 over the planes that are equivalent without dopants or distortions.", "In r²SCAN+rVV10 and PBEsol a field of 1 MV/cm seems to switch the cell to another polarisation or form, which may even lie slightly lower, so the permittivity between the fields includes that jump, and may not be reversible."]}, "run_times": ["a search with the learned potential PET-MAD, 2 runs (24 atoms): 98 to 118 s each on 16 vCPUs (AMD EPYC).", "PBEsol relaxation in VASP, 4 runs (24 atoms): 155 to 216 s each on 16 vCPUs (AMD EPYC, Intel Xeon).", "PBEsol forces on displaced atoms in VASP, 8 runs (24 atoms): 676 to 1,309 s each on 16 vCPUs (AMD EPYC, Intel Xeon).", "r²SCAN+rVV10 relaxation in VASP, 2 runs (24 atoms): 1,044 to 1,312 s each on 16 vCPUs (AMD EPYC).", "PBEsol permittivity and Born charges by perturbation theory in VASP, 3 runs (24 atoms): 1,132 to 1,293 s each on 16 vCPUs (AMD EPYC).", "r²SCAN+rVV10 forces on displaced atoms in VASP, 8 runs (24 atoms): 419 to 974 s each on 16 vCPUs (AMD EPYC, Intel Xeon).", "r²SCAN+rVV10 relaxation under constant forces in VASP, 3 runs (24 atoms): 1,240 to 1,765 s each on 16 vCPUs (AMD EPYC, Intel Xeon).", "r²SCAN+rVV10 levels on a fine mesh in VASP (24 atoms): 683 s on 16 vCPUs (AMD EPYC).", "PBEsol relaxation under constant forces in VASP (24 atoms): 1,187 s on 16 vCPUs (AMD EPYC).", "PBEsol levels on a fine mesh in VASP, 3 runs (24 atoms): 163 to 207 s each on 16 vCPUs (AMD EPYC, Intel Xeon).", "LDA relaxation in VASP, 2 runs (24 atoms): 314 to 674 s each on 16 vCPUs (AMD EPYC, Intel Xeon).", "LDA forces on displaced atoms in VASP, 4 runs (24 atoms): 521 to 777 s each on 16 vCPUs (AMD EPYC, Intel Xeon).", "LDA permittivity and Born charges by perturbation theory in VASP (24 atoms): 905 s on 16 vCPUs (AMD EPYC).", "LDA relaxation under constant forces in VASP (24 atoms): 787 s on 16 vCPUs (AMD EPYC).", "LDA levels on a fine mesh in VASP (24 atoms): 357 s on 16 vCPUs (AMD EPYC).", "HSE06 single point in VASP, 2 runs (24 atoms): 901 to 966 s each on 32 vCPUs (AMD EPYC).", "dielectric-dependent hybrid single point in VASP (24 atoms): 776 s on 32 vCPUs (AMD EPYC)."]}